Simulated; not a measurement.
{"formula": "Hf3TaC4", "space_group": "R-3m", "property": "electric field gradients and quadrupole couplings", "method": {"name": "r²SCAN", "program": "dft", "known_error": "In our tests on 74 crystals, 83 quadrupole couplings of various elements lay typically 10% from the measured ones, and within 25% four times in five, though small ones can be far off."}, "notes": ["The gradients are for atoms at rest. Vzz is the tensor's principal value of largest size. A coupling is the size of eQVzz/h, for the isotope's tabulated quadrupole moment Q (Stone, IAEA, INDC(NDS)-0833, 2021). A site's number counts its element's sites in the structure's order.", "Spin–orbit coupling is left out, which can move the gradients at and beside Hf and Ta. In our tests it moved some heavy elements' by next to nothing, and Bi's in Bi₂Se₃ by over half."], "caution": "Some of these results are doubtful; see the notes after them.", "values": {"sites": {"Hf1": {"Vzz_1e21_V_per_m2": 0.27, "asymmetry": 0.0, "Vzz_axis": "along c", "isotope": "177Hf", "quadrupole_coupling_size_MHz": 22.4, "highest_NQR_line_MHz": 4.79}, "Hf2": {"Vzz_1e21_V_per_m2": 1.78, "asymmetry": 0.0, "Vzz_axis": "along c", "isotope": "177Hf", "quadrupole_coupling_size_MHz": 145, "highest_NQR_line_MHz": 31.1}, "Ta": {"Vzz_1e21_V_per_m2": -6.3, "asymmetry": 0.0, "isotope": "181Ta", "quadrupole_coupling_size_MHz": 483, "highest_NQR_line_MHz": 104}, "C1": {"Vzz_1e21_V_per_m2": -0.25, "asymmetry": 0.0}, "C2": {"Vzz_1e21_V_per_m2": 0.13, "asymmetry": 0.0}}}, "structure": {"cell": {"a": 3.245, "c": 31.853}, "sites": [["Hf", "3a", 0, 0, 0], ["Hf", "6c", 0, 0, 0.2493], ["Ta", "3b", 0, 0, 0.5], ["C", "6c", 0, 0, 0.1273], ["C", "6c", 0, 0, 0.3758]], "relaxed_in": "r²SCAN", "starting_structure": "a calculated one, made by putting other elements into a structure from the Materials Project or the Crystallography Open Database and relaxing it with the learned potential PET-OMat"}, "ground_state": {"method": "r²SCAN", "program": "dft", "energy_above_hull_meV_per_atom": 10, "magnetic_order": "none"}, "notes_on_the_results": {"notes": ["At Hf1, a coarser mesh of k-points changes the gradient by 15%.", "At Ta, C1 and C2, a coarser mesh of k-points may change the gradient by up to a quarter, or by 0.04 × 10²¹ V/m² where it is small.", "The remaining notes are on the crystal's structure and ground state.", "The crystal lies 10 meV per atom above another structure of this formula, one from Alexandria in space group Cmmm."]}, "run_times": {"this_property": ["r²SCAN single point with electric field gradients (8 atoms, 5,292 k-points): 14 s on 16 vCPUs (AMD EPYC).", "r²SCAN single point with electric field gradients (8 atoms, 2,000 k-points): 26 s on 4 vCPUs (AMD EPYC).", "Together these used 5.5 vCPU-minutes."]}}